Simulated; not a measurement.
{"formula": "Sc6Zr2N", "space_group": "C2/c", "property": "plasma frequency and Fermi velocity", "method": {"name": "r²SCAN", "program": "The DFT code and BoltzTraP2 26.3.1", "known_error": "In our tests on 28 metals, its plasma frequencies missed the measured ones by 13% in the median and were mostly too high, most of all in the magnets Fe and FeSn, at 1.7 and 2.6 times the measured."}, "notes": ["BoltzTraP2 interpolated the bands from 3089 irreducible k-points. The sums over the Fermi surface are at 300 K, without spin–orbit coupling. The plasma frequency is Drude's, unscreened. All electrons are taken to have one mean free path λ, which isn't calculated. Correlations that make electrons heavier are left out.", "These are the figures of the magnetic order that is given, and can change much with that order."], "caution": "The crystal's structure or ground state is in some doubt; see the notes after the results.", "structure": {"cell": {"a": 10.59, "b": 13.052, "c": 5.646, "beta": 90.36}, "sites": [["Sc", "8f", 0.1194, 0.0566, 0.4278], ["Sc", "8f", 0.1241, 0.1835, 0.9138], ["Sc", "8f", 0.1222, 0.3156, 0.4111], ["Zr", "8f", 0.1177, 0.4386, 0.9101], ["N", "4e", 0, 0.9372, 0.25]], "relaxed_in": "r²SCAN", "starting_structure": "a calculated one from the Alexandria database"}, "values": {"plasma_frequency_eV": 1.22, "rms_fermi_velocity_1e5_m_per_s": 1.34, "resistivity_times_mean_free_path_1e-16_ohm_m2": 49.8, "lowest_plasma_frequency_eV": 0.9, "highest_plasma_frequency_eV": 1.37, "resistivity_times_mean_free_path_along_best_axis_1e-16_ohm_m2": 40.8, "resistivity_times_mean_free_path_along_worst_axis_1e-16_ohm_m2": 79.7, "spin_polarisation_of_current_percent": 28}, "ground_state": {"method": "r²SCAN", "program": "dft", "energy_above_hull_meV_per_atom": 57, "magnetic_order": "ferromagnetic"}, "notes_on_the_results": {"notes": ["The plasma frequency is 1.37 eV at 14° from the normal to the bc plane, 1.32 at 14° from c and 0.90 along b, with a root mean square of 1.22.", "The resistivity times λ is 40.8 × 10⁻¹⁶ Ω m² along [10−1], 43.2 at 27° from the normal to the ab plane and 79.7 along b, with a harmonic mean of 49.8.", "The mean plasma frequency is 0.97 eV for the majority spin and 0.73 eV for the minority spin, which add in squares. In these sums the two spins have 0.31 and 0.37 states per eV and atom, with root-mean-square velocities of 1.59 and 1.09 × 10⁵ m/s. With one relaxation time, the current's spin polarisation is 28%, in favour of the majority spin.", "The remaining notes are on the crystal's structure and ground state.", "DFT often gives a metal weak moments that the real one lacks, so this one's may not be real."]}, "run_times": {"this_property": ["r²SCAN single point with band energies, 15 runs (18 atoms, 240 k-points, spin-polarised): from 82 s (bands at 60 k-points) to 3.3 min (bands at 515 k-points) on 16 vCPUs, summing to 37 min.", "BoltzTraP2, band interpolation and Boltzmann transport, 5 runs (18 atoms): from 4 s (23 bands, 60 irreducible k-points) to 46 s (25 bands, 3,089 irreducible k-points) on 4 vCPUs (Intel Xeon), summing to 69 s.", "Together these used 9.9 vCPU-hours."]}}